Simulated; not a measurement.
{"formula": "Sr2PtSi3", "space_group": "P6/mmm", "property": "orbital make-up of the electronic states", "method": {"name": "r²SCAN, with Löwdin's projections of the states", "program": "our DFT code", "known_error": "In our tests on 61 crystals, our DFT code and VASP agreed within 0.05 eV on a centre and 1 point on a share nine times in ten, but another choice of orbitals often changes a share by 10 to 60% of itself, and typically moves a centre by 0.1 eV, or by 0.3 for an early metal's d and 0.7 for a metal's p."}, "notes": ["Our DFT code projects the states on free atoms' orbitals, made orthogonal by Löwdin's method, and our own script averages over energy, so counts and shares are approximate.", "A shell's centre is the mean energy of the middle 80% of its filled states, over all its element's atoms, and its marks are the means around their 10% and 90% points. Its count includes its share of the bonds, so a formally empty shell has one too.", "Energies are from the Fermi level, and states are counted down to −12 eV, or −17 for Si 3p. A shell may have gaps between its marks, so its centre is a mean and needn't be a level. Weight in a distant band can pull a mark far out, and the centre too.", "Densities of states are of both spins, and are converged to about 5%, except beside narrow peaks and in dips. Those at the Fermi level are averaged over about 0.1 eV, so beside a steep edge they take in its tail.", "The rest of the states lies in shells that aren't named, such as most elements' outer s, or in no orbital, as between the atoms. Most metals' empty p shells aren't projected on, so their neighbours' counts and shares take in part of that weight.", "The empty d shell of Sr is projected on for the shares, and not for the counts.", "The d shell of Sr is wide enough to take in part of the neighbours' states, so its weight at the Fermi level can be too high.", "These states are calculated without spin–orbit coupling, which would split Pt 5d."], "structure": {"cell": {"a": 8.281, "c": 4.651}, "sites": [["Sr", "1a", 0, 0, 0], ["Sr", "3f", 0.5, 0, 0], ["Pt", "2d", "1/3", "2/3", 0.5], ["Si", "6m", 0.1672, 0.3344, 0.5]], "relaxed_in": "r²SCAN", "starting_structure": "a calculated one, made by putting other elements into a structure from the Materials Project or the Crystallography Open Database and relaxing it with the learned potential PET-OMat"}, "values": {"filled_shells": {"Pt 5d": {"electrons_per_atom": 9.2, "centre_eV": -3.42, "lower_mark_eV": -5.0, "upper_mark_eV": -1.7}, "Si 3p": {"electrons_per_atom": 3.3, "centre_eV": -2.83, "lower_mark_eV": -6.6, "upper_mark_eV": -0.6}}, "states_at_the_fermi_level_per_eV_per_atom": 0.41, "mean_states_per_eV_per_atom_in_ranges_from_the_fermi_level": {"−1.5 to 0 eV": 0.55, "−0.3 to 0 eV": 0.43, "0 to 0.3 eV": 0.3, "0 to 1.5 eV": 0.28}, "shares_at_the_fermi_level_percent": {"Si 3p": 51, "Sr 4d": 30, "Pt 5d": 9, "the rest": 9}, "states_at_the_fermi_level_per_eV_per_atom_of_its_element": {"Sr 4d": 0.37, "Pt 5d": 0.23, "Si 3p": 0.42}}, "ground_state": {"method": "r²SCAN", "program": "our DFT code", "energy_above_hull_meV_per_atom": 0, "magnetic_order": "none"}, "notes_on_the_results": {"notes": ["Within 1.5 eV of the Fermi level the density of states, per eV and atom and averaged over about 0.1 eV, is highest (0.80) at −1.30 eV. It stays above half of that from −2.12 to −0.68 eV, which reaches beyond those 1.5 eV. Within 1.5 eV of the Fermi level it is lowest (0.20) at +0.35 eV."]}, "run_times": {"this_property": ["Our DFT code, r²SCAN single point with density of states, 2 runs (12 atoms, 200 k-points, 1,134-point k-mesh for the density of states): 16 to 22 s each on 16 vCPUs (AMD EPYC).", "Of these, the runs added for the analysis of the shells (methods run: r²SCAN) used 4.3 vCPU-minutes.", "Of these, the runs added for the analysis of the Fermi level (methods run: r²SCAN) used 5.9 vCPU-minutes.", "A calculation may also rest on runs that weren't added for it."]}}